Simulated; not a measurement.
{"formula": "C20H20N6O8Zn", "space_group": "P-1", "property": "electric field gradients and quadrupole couplings", "method": {"name": "r²SCAN+rVV10", "program": "dft", "known_error": "In our tests on 74 crystals, 83 quadrupole couplings of various elements lay typically 10% from the measured ones, and within 25% four times in five, though small ones can be far off."}, "notes": ["The gradients are for atoms at rest. Vzz is the tensor's principal value of largest size. A coupling is the size of eQVzz/h, for the isotope's tabulated quadrupole moment Q (Stone, IAEA, INDC(NDS)-0833, 2021). A site's number counts its element's sites in the structure's order.", "Our tests had no ²H, and no ¹⁴N in a molecule. Where water or a CH₃, NH₃ or NH₄ group turns, a measured coupling is an average, and can be far smaller.", "The remaining notes are on the crystal's structure and ground state.", "In a crystal of molecules, the gap in r²SCAN+rVV10 was typically 35 to 45% narrower than by G₀W₀ in our tests."], "caution": "Some of these results are doubtful; see the notes after them.", "structure": {"cell": {"a": 6.204, "b": 6.762, "c": 12.774, "alpha": 100.28, "beta": 92.47, "gamma": 113.64}, "sites": [["Zn", "1a", 0, 0, 0], ["C", "2i", 0.0348, 0.1084, 0.2419], ["C", "2i", 0.1303, 0.1495, 0.3475], ["C", "2i", 0.1885, 0.6779, 0.4054], ["C", "2i", 0.2122, 0.6582, 0.2062], ["C", "2i", 0.318, 0.6872, 0.3185], ["C", "2i", 0.3742, 0.2152, 0.3706], ["C", "2i", 0.401, 0.202, 0.1831], ["C", "2i", 0.4447, 0.2711, 0.6579], ["C", "2i", 0.4841, 0.2513, 0.4812], ["C", "2i", 0.4886, 0.7539, 0.7136], ["O", "2i", 0.0111, 0.4256, 0.8138], ["O", "2i", 0.1989, 0.8131, 0.9693], ["O", "2i", 0.2509, 0.2815, 0.9497], ["O", "2i", 0.3557, 0.7226, 0.1399], ["N", "2i", 0.166, 0.1297, 0.1605], ["N", "2i", 0.286, 0.7095, 0.5053], ["N", "2i", 0.3445, 0.2407, 0.5589], ["H", "2i", 0.0026, 0.6483, 0.3947], ["H", "2i", 0.0172, 0.1284, 0.4106], ["H", "2i", 0.1542, 0.9468, 0.7802], ["H", "2i", 0.114, 0.6735, 0.917], ["H", "2i", 0.1675, 0.339, 0.9049], ["H", "2i", 0.2527, 0.7717, 0.0336], ["H", "2i", 0.298, 0.6959, 0.699], ["H", "2i", 0.333, 0.2659, 0.7215], ["H", "2i", 0.3912, 0.2862, 0.9162], ["H", "2i", 0.5019, 0.2183, 0.1156]], "relaxed_in": "r²SCAN+rVV10", "starting_structure": "a measured one from the Crystallography Open Database"}, "values": {"sites": {"Zn": {"Vzz_1e21_V_per_m2": -3.61, "asymmetry": 0.87, "isotope": "67Zn", "quadrupole_coupling_size_MHz": 10.7, "highest_NQR_line_MHz": 2.88}, "C1": {"Vzz_1e21_V_per_m2": 3.03, "asymmetry": 0.77}, "C2": {"Vzz_1e21_V_per_m2": 3.26, "asymmetry": 0.18}, "C3": {"Vzz_1e21_V_per_m2": 4.21, "asymmetry": 0.49}, "C4": {"Vzz_1e21_V_per_m2": 3.59, "asymmetry": 0.19}, "C5": {"Vzz_1e21_V_per_m2": 2.63, "asymmetry": 0.3}, "C6": {"Vzz_1e21_V_per_m2": 3.32, "asymmetry": 0.38}, "C7": {"Vzz_1e21_V_per_m2": 3.37, "asymmetry": 0.8}, "C8": {"Vzz_1e21_V_per_m2": 4.0, "asymmetry": 0.44}, "C9": {"Vzz_1e21_V_per_m2": 2.83, "asymmetry": 0.48}, "C10": {"Vzz_1e21_V_per_m2": 3.19, "asymmetry": 0.11}, "O1": {"Vzz_1e21_V_per_m2": -13.2, "asymmetry": 0.51, "isotope": "17O", "quadrupole_coupling_size_MHz": 8.16, "highest_NQR_line_MHz": 2.34}, "O2": {"Vzz_1e21_V_per_m2": -12.5, "asymmetry": 0.72, "isotope": "17O", "quadrupole_coupling_size_MHz": 7.75, "highest_NQR_line_MHz": 2.15}, "O3": {"Vzz_1e21_V_per_m2": -13.9, "asymmetry": 0.7, "isotope": "17O", "quadrupole_coupling_size_MHz": 8.62, "highest_NQR_line_MHz": 2.4}, "O4": {"Vzz_1e21_V_per_m2": -12.4, "asymmetry": 0.61, "isotope": "17O", "quadrupole_coupling_size_MHz": 7.7, "highest_NQR_line_MHz": 2.17}, "N1": {"Vzz_1e21_V_per_m2": -7.25, "asymmetry": 0.23, "Vzz_axis": "at 59° to its shortest bond (to C)", "isotope": "14N", "quadrupole_coupling_size_MHz": 3.58, "highest_NQR_line_MHz": 2.9}, "N2": {"Vzz_1e21_V_per_m2": -9.75, "asymmetry": 0.29, "Vzz_axis": "at 58° to its shortest bond (to C)", "isotope": "14N", "quadrupole_coupling_size_MHz": 4.82, "highest_NQR_line_MHz": 3.97}, "N3": {"Vzz_1e21_V_per_m2": -9.61, "asymmetry": 0.28, "Vzz_axis": "at 57° to its shortest bond (to C)", "isotope": "14N", "quadrupole_coupling_size_MHz": 4.75, "highest_NQR_line_MHz": 3.9}, "H1": {"Vzz_1e21_V_per_m2": 2.71, "asymmetry": 0.04, "isotope": "2H", "quadrupole_coupling_size_MHz": 0.187, "highest_NQR_line_MHz": 0.142}, "H2": {"Vzz_1e21_V_per_m2": 2.82, "asymmetry": 0.05, "isotope": "2H", "quadrupole_coupling_size_MHz": 0.195, "highest_NQR_line_MHz": 0.148}, "H3": {"Vzz_1e21_V_per_m2": 2.77, "asymmetry": 0.07, "isotope": "2H", "quadrupole_coupling_size_MHz": 0.191, "highest_NQR_line_MHz": 0.147}, "H4": {"Vzz_1e21_V_per_m2": 3.46, "asymmetry": 0.11, "isotope": "2H", "quadrupole_coupling_size_MHz": 0.239, "highest_NQR_line_MHz": 0.186}, "H5": {"Vzz_1e21_V_per_m2": 3.39, "asymmetry": 0.13, "isotope": "2H", "quadrupole_coupling_size_MHz": 0.234, "highest_NQR_line_MHz": 0.183}, "H6": {"Vzz_1e21_V_per_m2": 2.7, "asymmetry": 0.13, "isotope": "2H", "quadrupole_coupling_size_MHz": 0.186, "highest_NQR_line_MHz": 0.146}, "H7": {"Vzz_1e21_V_per_m2": 2.87, "asymmetry": 0.04, "isotope": "2H", "quadrupole_coupling_size_MHz": 0.198, "highest_NQR_line_MHz": 0.15}, "H8": {"Vzz_1e21_V_per_m2": 2.76, "asymmetry": 0.04, "isotope": "2H", "quadrupole_coupling_size_MHz": 0.191, "highest_NQR_line_MHz": 0.145}, "H9": {"Vzz_1e21_V_per_m2": 3.53, "asymmetry": 0.14, "isotope": "2H", "quadrupole_coupling_size_MHz": 0.244, "highest_NQR_line_MHz": 0.192}, "H10": {"Vzz_1e21_V_per_m2": 2.73, "asymmetry": 0.09, "isotope": "2H", "quadrupole_coupling_size_MHz": 0.189, "highest_NQR_line_MHz": 0.146}}}, "ground_state": {"method": "r²SCAN+rVV10", "program": "dft", "energy_above_hull_meV_per_atom": 184, "magnetic_order": "none"}, "notes_on_the_results": {"notes": ["By Löwdin's projections, N1's p orbital along the axis of Vzz holds 1.59 electrons, and the two across it 1.19 each on average; N2's p orbital along the axis of Vzz holds 1.62 electrons, and the two across it 1.14 each on average; N3's p orbital along the axis of Vzz holds 1.62 electrons, and the two across it 1.14 each on average. These counts move charge from anions to cations, so they compare only between sites with like neighbours, and to about 0.03 electron. In our tests such counts followed large changes of a gradient, but not always those of about 10%.", "Where the asymmetry is near 1, Vzz's sign and axis say little."]}, "run_times": {"this_property": ["r²SCAN+rVV10 single point with electric field gradients (55 atoms, 96 k-points): 66 s on 16 vCPUs (Intel Xeon).", "r²SCAN+rVV10 single point (55 atoms, 96 k-points): 77 s on 16 vCPUs (Intel Xeon).", "Together these used 38 vCPU-minutes."]}}